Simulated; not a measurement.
{"formula": "Y2MgPd5Zn2", "space_group": "P4/mbm", "property": "optical response and colour of a metal", "method": {"name": "r²SCAN", "program": "dft", "known_error": "In our tests on 21 metals, its reflectance near 633 nm missed the measured one by 4 percentage points in the median, but by 19 to 28 in copper, TiN and AuAl₂, and in an earlier test by 38 in VN."}, "notes": ["The spectrum is that of independent particles, without local fields or spin–orbit coupling. The free electrons' damping isn't calculated, but taken as 0.1 eV. The transitions between bands are smeared by 0.1 eV, and their lifetimes, which would smooth peaks and dips, are left out.", "A reflectance is a flat surface's at normal incidence, and the colour is that of its mirror reflection in daylight. They and ε are means over polarisations. The film is free-standing and has that mean ε, and the sunlight is AM1.5G. The sphere is far smaller than the wavelength, and a value for a range is a mean over photon energy.", "The lowest plasmon is taken as the first energy at which ε₁ rises through zero with an ε₂ under 2, or under 5 if that zero is sharp."], "structure": {"cell": {"a": 9.671, "c": 3.756}, "sites": [["Y", "4g", 0.1764, 0.6764, 0], ["Mg", "2a", 0, 0, 0], ["Pd", "2c", 0, 0.5, 0.5], ["Pd", "8j", 0.0684, 0.2069, 0.5], ["Zn", "4g", 0.3791, 0.8791, 0]], "relaxed_in": "r²SCAN", "starting_structure": "a calculated one from the Alexandria database"}, "values": {"unscreened_plasma_energy_of_free_electrons_eV": 4.1, "least_unscreened_plasma_energy_over_polarisations_eV": 3.28, "polarisation_of_plasmon_and_onset": "along c", "lowest_plasmon_eV": null, "interband_onset_eV": null, "reflectance_percent": {"450 nm": 48, "550 nm": 61, "633 nm": 66, "650 nm": 67}, "permittivity_at_633_nm": {"ε1": -9.3, "ε2": 14}, "interband_ε2": {"0.5 eV": 71, "0.75 eV": 53, "1 eV": 40, "1.25 eV": 31, "1.5 eV": 24, "2 eV": 13, "3 eV": 8.4, "5 eV": 6.8}, "plasmonic_quality_−ε1/ε2_at_633_nm": 0.66, "colour_CIELAB": {"L*": 83, "a*": 0, "b*": 13, "C*": 13}, "sunlight_absorbed_by_an_opaque_piece_percent": 36, "daylight_through_a_10_nm_film_percent": 36, "width_of_hyperbolic_range_eV": 0.0, "absorption_of_a_small_sphere_in_water_um2_per_um3": {"400 to 700 nm": 25, "700 to 1350 nm": 4.3}, "mean_interband_ε2_from_800_to_2500_nm": 42}, "ground_state": {"method": "r²SCAN", "program": "dft", "energy_above_hull_meV_per_atom": 75, "magnetic_order": "none"}, "notes_on_the_results": {"notes": ["The free electrons' plasma energy is 4.10 eV (3.3 across c and 5.4 along c). The plasmon is given for light polarised along c, where the crystal conducts best. That polarisation's ε₁ first rises through zero at 3.58 eV, but with an ε₂ of 4.4 that is too damped to count as a plasmon. With such a loss a zero counts only if its width is under a fifth of its energy, and this one's width is 1.20 eV. That polarisation has no plasmon up to 24 eV.", "For light polarised along c, the ε₂ of the transitions between bands is already over 1 at 0.3 eV, the lowest energy that is looked at, so no onset is given.", "At 633 nm, by axis, ε is −5.5 + 17i across c and −17 + 8.3i along c. Depending on the polarisation, it reflects 58% across c and 82% along c, a contrast of 24 points.", "The absorption of a small sphere of it in water has no strong, clear peak between 0.5 and 5 eV, but rises to 73 μm² per μm³ by 5 eV. The sphere's plasmon needs ε₁ near −3.5 and a small ε₂.", "From 3.59 eV to 4.74 eV, ε₁ is negative for one polarisation and positive for another, and that is the widest of several such stretches. But to count as hyperbolic it has to be larger in size than ε₂ in both, and no such range is 0.05 eV wide. Within that stretch it comes nearest at 4.44 eV, where ε is −1.8 + 7.6i across c and 2.3 + 7.4i along c."]}, "run_times": {"this_property": ["r²SCAN single point with independent-particle optics (20 atoms, 192 k-points, 96-point k-mesh for the optics, 325 bands, k·p interpolation between the k-points): 8.3 min on 4 vCPUs (Intel Xeon)."]}}